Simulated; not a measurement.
{"formula": "Li4(OH)3Br", "space_group": "P2_1/m", "property": "elastic stiffness", "method": {"name": "r²SCAN, from the stresses under strains of about 1% with the atoms relaxed, at 0 K", "program": "dft", "known_error": "In our tests of r²SCAN on semiconductors and insulators without moments, the bulk modulus was typically 6% from the measured one (167 crystals), and the shear modulus 4%, mostly too high (57)."}, "notes": ["The constants are the independent ones, in Voigt's notation, with x along a and y in the plane of a and b.", "The first three moduli are a polycrystal's, as Hill's means of Reuss's and Voigt's bounds, and they give the sound speeds and the Debye temperature. The hydrostatic bulk modulus is a single crystal's, in the limit of zero pressure. The minimum conductivity is Cahill's estimate of what vibrations alone would carry in the same solid fully disordered, at high temperature, and isn't the crystal's.", "An elastically stable crystal can still have unstable vibrations.", "The remaining notes are on the crystal's structure and ground state.", "The gap in r²SCAN is typically 20 to 30% too narrow, by our tests."], "values": {"bulk_modulus_GPa": 22.5, "shear_modulus_GPa": 10.6, "young_modulus_GPa": 27.4, "poisson_ratio": 0.3, "elastically_stable": true, "elastic_constants_GPa": {"C11": 48.6, "C12": 15.0, "C13": 16.8, "C22": 35.7, "C23": 13.8, "C33": 37.9, "C44": 6.8, "C55": 9.0, "C66": 14.7, "C15": 5.5, "C25": 2.4, "C35": 5.4, "C46": 1.1}, "density_g_per_cm3": 2.0, "hydrostatic_bulk_modulus_GPa": 21.2, "bulk_modulus_bounds_GPa": [21.2, 23.7], "shear_modulus_bounds_GPa": [9.9, 11.2], "universal_anisotropy_index": 0.75, "bulk_over_shear_modulus": 2.12, "young_moduli_along_x_y_z_GPa": [37.5, 28.8, 28.4], "linear_compressibilities_along_x_y_z_per_TPa": [11.4, 17.7, 18.1], "longitudinal_sound_speed_km_per_s": 4.27, "transverse_sound_speed_km_per_s": 2.3, "mean_sound_speed_km_per_s": 2.56, "debye_temperature_K": 334, "minimum_lattice_thermal_conductivity_W_per_m_K": 0.94}, "measured": ["Measured on Li4(OH)3Br (phase not stated): density 1.85 g/cm³ (solid close to peritectic temperature (289 C)).", "Measured on Li4(OH)3Br (phase not stated): density 1.85 g/cm³ (solid close to the peritectic temperature of 289 C)."], "structure": {"cell": {"a": 5.385, "b": 7.536, "c": 6.489, "beta": 93.14}, "sites": [["Li", "2e", 0.0732, 0.25, 0.4226], ["Li", "2e", 0.4007, 0.25, 0.19], ["Li", "4f", 0.3503, 0.5216, 0.6339], ["O", "2e", 0.7543, 0.25, 0.2669], ["O", "4f", 0.2896, 0.0552, 0.3539], ["H", "2e", 0.8351, 0.25, 0.1378], ["H", "4f", 0.1948, 0.5301, 0.272], ["Br", "2e", 0.1704, 0.25, 0.8339]], "relaxed_in": "r²SCAN", "starting_structure": "a measured one from the Crystallography Open Database"}, "ground_state": {"method": "r²SCAN", "program": "dft", "energy_above_hull_meV_per_atom": 0, "magnetic_order": "none"}, "run_times": {"this_property": ["r²SCAN relaxation in a fixed cell for the elastic constants, 9 runs (22 atoms, 72 k-points): from 7 s to 17 s (both of those: 4 steps) on 16 vCPUs, summing to 99 s."]}}